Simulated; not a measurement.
{"material": "amorphous Ga₅₈Sn₄₂ oxide", "family": "amorphous oxide semiconductors", "design": {"base": "Ga", "second": "Sn", "second_percent": 42, "third": null, "third_percent": 0, "fourth": null, "fourth_percent": 0}, "nominal_atomic_percent": {"Ga": 21.4, "O": 63.1, "Sn": 15.5}, "method": "The learned potential PET-MAD-S 1.6 cooled 6 melts of about 102 atoms (starting temperature 3200 to 3800 K) at 71 to 250 K/ps, with its pressure corrected to DFT's, to 45% of their starting temperature, and then to 300 K in a few ps. r²SCAN+rVV10 then relaxed each glass's atoms and volume at 0 K. Springs kept the hot anions from pairing. So fast a quench leaves more disorder than a real glass has, and the composition may really crystallise or unmix. VASP then calculated the cells in r²SCAN+rVV10 at one k-point, without spin. A cell counts as relaxed if no force is over 0.15 eV/Å. A learned potential proposes how the ions follow a strain or a field, and directions in which it slides are pinned. That can leave one cell's modulus a fifth too high. The moduli are Voigt's averages, an upper bound. Neighbours are counted within 1.32 times the cation's usual distance to its three nearest anions, and their means are over the cations. The mean bond length averages each kind of bond's median. The formation energy is from the elements' crystals and molecules, whose runs had their own cutoff and k-meshes, with no correction. The electrons' responses are plain r²SCAN's. ε∞ is from our DFT code, by perturbation theory on a 3×3×3 mesh, with the cells as VASP had relaxed them. The ions' part of κ is VASP's, with Born charges from a finite field at one k-point. The spectrum is VASP's, of independent electrons on a 3×3×3 mesh, with the empty bands raised by HSE06's shift. Tauc's line is fitted where α is 30,000 to 200,000 per cm, and no gap is given where it ends well below the cells' lowest transitions. The index is at 633 nm, from our DFT code's ε∞, with that spectrum's dispersion.", "check_against_measurements": {"summary": "Against measurements on dense films and bulk glasses of oxides and oxynitrides, this method's mean error, and its root-mean-square error in a change, were: density 1% low and 5% (45 cases); Young's modulus 18% low and 21% (29 cases); index 1% high and 3% (34 cases); dielectric constant κ 3% low and 37% (76 cases); Tauc gap 13% low and 23% (31 cases, and 1 with no value). Over amorphous materials of all sorts, they were 1% high and 2% for 50 bond lengths, and 1% high and 13% for 53 coordination numbers. No formation energy or thermal conductivity was compared. Those cases had ε∞ from VASP's finite field at one k-point, so the index and κ with our DFT code's ε∞ haven't been compared with measurements.", "properties": {"density": {"bar": "met", "least_change_taken_as_resolved": "12%"}, "Young's modulus": {"bar": "missed, with an error in a change of 21% (23% among films), against a bar of 11% and 64% for predicting no change", "least_change_taken_as_resolved": "26%"}, "refractive index": {"bar": "missed, with an error in a change of 4.1% among films, against a bar of 3.5% and 19% for predicting no change", "least_change_taken_as_resolved": "7%"}, "dielectric constant κ": {"bar": "missed, with an error in a change of 37% (45% among films), against a bar of 15% and 90% for predicting no change", "least_change_taken_as_resolved": "57%"}, "mean bond length": {"bar": "missed, with an error in a change of 2.7% among films, against a bar of 2% and 22% for predicting no change", "least_change_taken_as_resolved": "4%"}, "mean coordination number": {"bar": "missed, with an error in a change of 13% (15% among films), against a bar of 10% and 69% for predicting no change", "least_change_taken_as_resolved": "17%"}}}, "density_g_per_cm3": {"mean": 5.92, "standard_error": 0.073, "cells": 6}, "youngs_modulus_gpa": {"mean": 132.097, "standard_error": 4.779, "cells": 6}, "refractive_index": {"mean": 2.023, "standard_error": 0.017, "cells": 4}, "static_dielectric_constant": {"mean": 12.274, "standard_error": 0.524, "cells": 4}, "mean_coordination": {"mean": 5.198, "standard_error": 0.06, "cells": 6}, "mean_bond_length_angstrom": {"mean": 1.983, "standard_error": 0.004, "cells": 6}, "formation_energy_ev_per_atom": {"mean": -1.883, "standard_error": 0.006, "cells": 6}, "reuss_lower_bound_on_youngs_modulus_gpa": 125.491, "neighbours": {"Ga": {"O": {"number": 4.727, "median_distance_angstrom": 1.908}}, "O": {"Ga": {"number": 1.608, "median_distance_angstrom": 1.908}, "Sn": {"number": 1.433, "median_distance_angstrom": 2.067}}, "Sn": {"O": {"number": 5.853, "median_distance_angstrom": 2.067}}}, "notes_on_the_results": {"remarks": ["1 of the 6 melts showed Bragg peaks at first, and ended amorphous only when cooled again, faster.", "HSE06's highest filled and lowest empty levels at Γ, which may be a defect's, lie 2.57, 2.81, 2.79, 2.78 eV apart in the cells. It puts the six levels on each side of the gap 1.16 eV further apart, on average, than r²SCAN does.", "No Tauc gap is given, since the fitted line ends below the cells' lowest transitions.", "The cells' own indices are 1.983, 2.056, 2.044, 2.010, and those cells' mean density is 5.902 g/cm³."]}, "run_times": ["r²SCAN response to a field in our DFT code, 4 runs (103 atoms): 26 to 30 s each on one H100."]}